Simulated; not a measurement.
{"subject": "ZnO with Ca on 1.39% of the Zn sites (5.9×10²⁰ cm⁻³)", "series": ["Dopants on 1.39% of the Zn sites of ZnO (5.9×10²⁰ cm⁻³)", "Ca on Zn in ZnO"], "host": {"name": "ZnO", "space_group": "P6_3mc", "conventional_vectors_ang": {"a": [3.235, 0.0, 0.0], "b": [-1.618, 2.802, 0.0], "c": [0.0, 0.0, 5.212]}, "about": "Its lattice was relaxed beforehand in our DFT code, with r²SCAN.", "conduction_edge_at": "Γ", "valence_edge_at": "Γ"}, "cell": {"about": "One neutral dopant in a periodic cell with the undoped lattice, so the dopants form an ordered array, all of them substitutional, with no pairs, clusters or compensating defects. It doesn't show whether so much can be dissolved, or how much of it would be active in a real sample. In particular, one neutral dopant can't form a negative DX centre by taking another's electron.", "formula": "Zn71O72Ca", "nearest_dopants_apart_ang": 11.2, "vectors_ang": [[-9.706, -5.604, 0.0], [-9.706, 5.604, 0.0], [0.0, 0.0, -15.635]]}, "structure": {"method": "r²SCAN in VASP 6.6.1 (our patched build), on a k-mesh of 3×3×3, through Γ, with our own optimiser. PBEsol first relaxed 6 starts with no symmetry in a cell of 72 atoms: the dopant on its site, with its neighbours moved out or in, with a bond broken in either of two ways, and shaken. r²SCAN then relaxed the lowest few there, each with the symmetry that it nearly had, and the best once more with no symmetry and a bond stretched. The lowest, and up to three others that might be lower at this concentration, were then relaxed in this cell. A form with less symmetry is taken only if it's lower by about 0.03 eV. In r²SCAN, a dopant whose valence differs from the replaced atom's began with a moment, and unless one is given lost it, or was lower without it. A hybrid's own relaxation, which wasn't run, might trap a carrier that this leaves free.", "site": "Zn site, beside 4 O", "point_group": "3m", "keeps_the_site's_symmetry": true, "dopant's_move_ang": 0.06, "bonds_ang": ["O 2.188", "O 2.188", "O 2.188", "O 2.217"], "the_replaced_atom's_bonds_ang": ["O 1.971", "O 1.971", "O 1.971", "O 1.978"], "atoms_near_the_dopant_ang": ["Ca 0.000 0.000 0.000", "O -1.810 -1.045 -0.647", "O 0.000 2.090 -0.647", "O 1.810 -1.045 -0.647", "O 0.000 0.000 2.217", "O 0.000 0.000 -3.099", "Zn -1.671 -0.965 -2.599", "Zn 0.000 1.929 -2.599", "Zn 1.671 -0.965 -2.599", "Zn -3.300 -0.017 0.055", "Zn 1.665 -2.850 0.055", "Zn -1.665 -2.850 0.055", "Zn 1.635 2.867 0.055", "Zn -1.635 2.867 0.055", "Zn 3.300 -0.017 0.055", "Zn -1.637 -0.945 2.717", "Zn 0.000 1.891 2.717", "Zn 1.637 -0.945 2.717", "O 0.000 -3.712 -0.565", "O 3.214 1.856 -0.565", "O -3.214 1.856 -0.565", "O -3.236 -0.005 2.037", "O 1.622 -2.800 2.037", "O -1.622 -2.800 2.037", "O 1.614 2.805 2.037", "O -1.614 2.805 2.037", "O 3.236 -0.004 2.037"]}, "lattice_strain": {"method": "r²SCAN in VASP 6.6.1 (our patched build): the doped cell's stress, less the undoped cell's and corrected for the plane waves' cutoff and the forces left on its atoms, over the host's stiffness. This is the strain that would free the cell, to first order, averaged over the dopant's orientations. It includes the free carriers' own effect. The bands below are at the undoped lattice, and the gap's further change is the undoped host's under this strain, in r²SCAN.", "known_error": "Against measured lattices, for 17 dopants in Si, Ge, diamond, GaAs, GaSb and two oxides, the median error in the strain over the dopants' density was 0.25 Å³, or 9%, with every sign right, which passed our check. In those oxides, Nb's in SrTiO₃ was 1% too large, and Sn's in In₂O₃ 37% too small. It has no layered host.", "mean_linear_strain_percent": 0.171, "by_axis_percent": {"across c": 0.217, "along c": 0.078}, "linear_strain_over_the_dopants'_density_ang3": 2.9, "gap's_further_change_eV": -0.006}, "bands": {"method": "Each method is a self-consistent run in VASP 6.6.1 (our patched build) on the structure above, with a Gaussian smearing of 0.08 eV and no spin–orbit coupling. Our own script unfolds its orbitals by projecting them on the host's Bloch states. A doped cell's band edge is where most of the weight of the host's edge state has gone, so the dopant's own states may lie in the gap beyond it. Where the dopant splits degenerate states, an edge or valley is the mean of those that fold onto one k-point of the cell. Changes are from the same cell with no dopant, and an edge's own shift is against the mean potential at the cores of the host's atoms beyond the dopant's neighbours. A share on an atom is that of the weight within all the atoms' spheres. Carriers count as free where over half of their orbital (or 35%, if that gives a whole number of them) lies on the host's few states nearest the edge, or nearly all on its nearest dozen, and the edge itself holds some. Two filled orbitals that share one such state evenly count as one. The plane waves reach 430 eV, with the PAW files Ca_sv, O_GW and Zn_GW. The array folds host states near the conduction edge onto each other, and the dopant's self-consistent potential mixes them. The scattering potential is the root-mean-square matrix element between those that first become nearly level, about 0.54 eV from the edge and 0.40 Å⁻¹ apart, times the cell's volume. Where a second band is nearly level at the same wavevector, the mean includes the element with it too, which may be zero by symmetry. In the Born approximation the rate of scattering between them goes as its square. It isn't a mobility, and says nothing of scattering between other states. It's left out where the dopant mixes them strongly with further levels.", "known_error": "For 11 isovalent dopants in tetrahedral hosts and In₂O₃, HSE06's change of gap, with the lattice free, always had the measured sign, and a median error of 0.02 eV, or 18% (15 to 34% in the meta-GGAs). It missed our check on the differences between one host's dopants. In our tests on F in ZnO and Al in Si, a cutoff of 620 eV with finer grids moved the meta-GGAs' change of gap, Fermi level and mass by at most 1%. For Al in 54 atoms of Si, a finer k-mesh moved HSE06's by 3%, 1% and under 1%. The array's shape matters. For 147 dopants in two shapes of cell, scaled to one concentration, r²SCAN's change of gap differed by a median of 0.012 eV (28% of it), and for one in ten by over 0.04 eV, or more than its own size.", "r²SCAN, a meta-GGA": {"k_mesh": "3×3×3, through Γ", "spin": "It was run without spin.", "outcome": "It gives no free carriers.", "undoped_gap_eV": 1.232, "gap_change_eV": 0.044, "conduction_edge": {"shift_eV": 0.042, "weight_kept_percent": 98, "on_the_dopant_percent": 0.3}, "valence_edge": {"shift_eV": -0.002, "weight_kept_percent": 98, "on_the_dopant_percent": 0.1}, "gap_between_the_cell's_filled_and_empty_bands_at_the_k_points_run_eV": 1.275, "conduction_band_at_the_level_that_one_electron_for_each_dopant_would_reach": {"slope_over_the_undoped_band's": 1.0, "with_only_the_seven_nearest_put_down_to_the_array": 1.0, "with_the_array's_own_slowing": 0.99, "weight_kept_percent": 98, "on_the_dopant_percent": 0.2, "on_the_replaced_atom_when_undoped_percent": 0.6}, "scattering_potential_for_electrons_eV_ang3": 48.0}, "TASK, a meta-GGA made for band gaps": {"k_mesh": "3×3×3, through Γ", "spin": "It was run without spin.", "outcome": "It gives no free carriers.", "undoped_gap_eV": 2.066, "gap_change_eV": 0.048, "conduction_edge": {"shift_eV": 0.048, "weight_kept_percent": 98, "on_the_dopant_percent": 0.2}, "valence_edge": {"shift_eV": -0.001, "weight_kept_percent": 98, "on_the_dopant_percent": 0.1}, "gap_between_the_cell's_filled_and_empty_bands_at_the_k_points_run_eV": 2.114, "conduction_band_at_the_level_that_one_electron_for_each_dopant_would_reach": {"slope_over_the_undoped_band's": 1.0, "with_only_the_seven_nearest_put_down_to_the_array": 1.0, "with_the_array's_own_slowing": 0.99, "weight_kept_percent": 98, "on_the_dopant_percent": 0.2, "on_the_replaced_atom_when_undoped_percent": 0.7}, "scattering_potential_for_electrons_eV_ang3": 59.0}, "LAK, a meta-GGA made for gaps and bonding": {"k_mesh": "3×3×3, through Γ", "spin": "It was run without spin.", "outcome": "It gives no free carriers.", "undoped_gap_eV": 1.463, "gap_change_eV": 0.044, "conduction_edge": {"shift_eV": 0.041, "weight_kept_percent": 98, "on_the_dopant_percent": 0.3}, "valence_edge": {"shift_eV": -0.003, "weight_kept_percent": 98, "on_the_dopant_percent": 0.1}, "gap_between_the_cell's_filled_and_empty_bands_at_the_k_points_run_eV": 1.505, "conduction_band_at_the_level_that_one_electron_for_each_dopant_would_reach": {"slope_over_the_undoped_band's": 1.0, "with_only_the_seven_nearest_put_down_to_the_array": 1.0, "with_the_array's_own_slowing": 0.99, "weight_kept_percent": 98, "on_the_dopant_percent": 0.2, "on_the_replaced_atom_when_undoped_percent": 0.7}, "scattering_potential_for_electrons_eV_ang3": 48.0}, "no_result": {"HSE06": "It wasn't run in this cell."}, "agreement": "The methods agree on the number of free carriers. At the undoped lattice the gap widens in r²SCAN, TASK and LAK."}, "run_times": ["PBEsol relaxation of a doped cell in VASP, 6 runs (72 atoms): 396 to 1,478 s each on 8 vCPUs (AMD EPYC).", "r²SCAN relaxation of a doped cell in VASP, 3 runs (72 to 144 atoms): 1,373 to 10,153 s each on 32 vCPUs (AMD EPYC, Intel Xeon).", "r²SCAN bands of the doped cell in VASP (144 atoms): 2,746 s on 32 vCPUs (AMD EPYC).", "r²SCAN bands of the undoped cell in VASP (144 atoms): 1,694 s on 32 vCPUs (AMD EPYC).", "TASK bands of the doped cell in VASP (144 atoms): 3,929 s on 32 vCPUs (Intel Xeon).", "TASK bands of the undoped cell in VASP (144 atoms): 2,910 s on 32 vCPUs (Intel Xeon).", "LAK bands of the doped cell in VASP (144 atoms): 2,479 s on 32 vCPUs (AMD EPYC).", "LAK bands of the undoped cell in VASP (144 atoms): 3,335 s on 32 vCPUs (AMD EPYC).", "r²SCAN stress of the doped cell in VASP (144 atoms): 2,972 s on 32 vCPUs (Intel Xeon).", "r²SCAN stress of the undoped cell in VASP (144 atoms): 1,878 s on 32 vCPUs (Intel Xeon)."]}